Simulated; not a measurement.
{"formula": "KOsONCl5", "space_group": "P2_1/m", "property": "altermagnetism and spin splitting", "method": {"name": "r²SCAN+rVV10", "program": "dft", "known_error": "Its classing of a given order agreed with a second analysis for all 137 antiferromagnets in our tests, so it is as sure as the calculated order and structure."}, "notes": ["The values leave out spin–orbit coupling.", "The remaining notes are on the crystal's structure and ground state.", "Without a U, the gap in r²SCAN+rVV10 of a compound with moments on an open d shell can be several times too narrow.", "The magnetic orders were compared without spin–orbit coupling, which is strong on Os, and can change which is lowest.", "r²SCAN+rVV10 can choose the wrong magnetic order, or give one to a crystal that really has none."], "values": {"is_altermagnet": false, "largest_spin_moment_within_a_sphere_μB": 0.38}, "structure": {"cell": {"a": 5.763, "b": 6.783, "c": 11.186, "beta": 100.55}, "sites": [["K", "2e", 0.2314, 0.25, 0.4112], ["Os", "2e", 0.0556, 0.25, 0.7705], ["O", "2e", 0.4386, 0.25, 0.9774], ["N", "2e", 0.2842, 0.25, 0.8972], ["Cl", "2e", 0.7555, 0.25, 0.5935], ["Cl", "4f", 0.1594, 0.5049, 0.1544], ["Cl", "4f", 0.2397, 0.007, 0.6705]], "relaxed_in": "r²SCAN+rVV10", "starting_structure": "a calculated one from the Open Quantum Materials Database"}, "ground_state": {"method": "r²SCAN+rVV10", "program": "dft", "energy_above_hull_meV_per_atom": 17, "magnetic_order": "antiferromagnetic"}, "notes_on_the_results": {"notes": ["In the calculated order, spins are parallel out to 5.76 Å, and opposed in half of the Os–Os pairs at 6.28 Å and in all at 6.78 Å. The real crystal's pattern can be another.", "It isn't an altermagnet, since a translation takes one spin's atoms to the other's, which makes the two spins' bands the same at every k-point. None of the orders that were searched is one.", "The remaining notes are on the crystal's structure and ground state.", "Started from a learned potential's guess instead, DFT relaxes the crystal into another form, with space group P2_1/m and 24.91 Å³ per atom, which is 4 meV per atom lower."]}}